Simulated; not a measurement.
{"formula": "Li3BiO4", "space_group": "P4_2/mnm", "property": "Bader charges", "method": {"name": "r²SCAN, with Bader's analysis of the density", "program": "our DFT code", "known_error": "In our tests on over 100 crystals, our DFT code's and VASP's mean charges of an element differed by 0.01 e in the median, and by about 0.3 e at most, in perchlorates, where our DFT code's match a calculation with all the electrons."}, "notes": ["Sites are numbered by element in the order of the structure's list, and are given only where an element's atoms differ by 0.05 e or more.", "A Bader charge is not an oxidation state: in a salt it's usually smaller, and in an alloy it also counts how the atoms share the space.", "Our own script averages the atoms' charges, and gives any maximum of the density on a bond between two like atoms of a non-metal or metalloid to those atoms.", "The values leave out spin–orbit coupling.", "The remaining notes are on the crystal's structure and ground state.", "The gap in r²SCAN is typically 20 to 30% too narrow, by our tests."], "values": {"mean_charges_e": {"Li": 0.9, "Bi": 2.58, "O": -1.32}, "charges_of_unlike_sites_e": {"O1": -1.34, "O2": -1.23, "O3": -1.35}, "mean_basin_volumes_Å3": {"Li": 3.1, "Bi": 12.3, "O": 14.7}}, "structure": {"cell": {"a": 8.711, "c": 4.233}, "sites": [["Li", "4f", 0.131, 0.131, 0], ["Li", "8i", 0.1028, 0.6121, 0], ["Bi", "4f", 0.3661, 0.3661, 0], ["O", "4g", 0.1242, 0.8758, 0], ["O", "4g", 0.3878, 0.6122, 0], ["O", "8i", 0.1329, 0.379, 0]], "relaxed_in": "r²SCAN", "starting_structure": "a calculated one from the Materials Project"}, "ground_state": {"method": "r²SCAN", "program": "our DFT code", "energy_above_hull_meV_per_atom": 0, "magnetic_order": "none"}, "run_times": {"this_property": ["Our DFT code, r²SCAN single point with Bader charges (32 atoms, 108 k-points): 31 s on 4 vCPUs (AMD EPYC)."]}}